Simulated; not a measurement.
{"formula": "MgV4O10", "space_group": "P-1", "property": "effective masses", "method": {"name": "r²SCAN+U without spin–orbit coupling or phonons, as the bare bands' conductivity masses, averaged over each edge's carriers at 300 K", "program": "The DFT code and BoltzTraP2 26.3.1"}, "notes": ["A carrier's mass is the harmonic mean over directions.", "The distance to the next band is the least at one k-point, among the states within 0.1 eV of the edge.", "A density-of-states mass is that of one band with both spins which would hold as many carriers.", "The moments are held in their order, which a real crystal may have lost at 300 K. Another order, even of nearly the same energy, can halve or double a heavy mass.", "Values are capped at 50 mₑ. A heavier mass is only rough, and the interpolation's noise can make it far too light.", "These masses can depend strongly on the U, and with the same U two codes differed by a quarter in one of our tests. Real carriers in such a crystal may hop as small polarons, which are left out.", "Coordinates of k are in the reciprocal axes of the conventional cell.", "The remaining notes are on the crystal's structure and ground state.", "r²SCAN+U can choose the wrong magnetic order, or give one to a crystal that really has none.", "A U can give moments to a compound with one d electron that really has none, as it does the metal SrVO₃, and VO₂, whose ions really pair."], "caution": "Some of these results are doubtful; see the notes after them.", "structure": {"cell": {"a": 4.946, "b": 5.268, "c": 7.766, "alpha": 101.8, "beta": 108.23, "gamma": 99.89}, "sites": [["Mg", "1a", 0, 0, 0], ["V", "2i", 0.1553, 0.5965, 0.2072], ["V", "2i", 0.3328, 0.7756, 0.6814], ["O", "2i", 0.057, 0.7481, 0.7789], ["O", "2i", 0.1462, 0.354, 0.9536], ["O", "2i", 0.1866, 0.7742, 0.4499], ["O", "2i", 0.388, 0.9419, 0.1872], ["O", "2i", 0.4772, 0.5123, 0.6943]], "relaxed_in": "r²SCAN+U (U = 1 eV on V)", "starting_structure": "a calculated one from the Materials Project"}, "values": {"electron_mass_mₑ": 2.9, "electron_masses_by_direction_mₑ": {"at 34° from b": 1.9, "at 16° from a": 2.7, "at 30° from the normal to the ab plane": 7.1}, "electron_density_of_states_mass_mₑ": 2.3, "effective_density_of_conduction_states_at_300_K_per_cm3": 8.5e+19, "conduction_bottom_at": "Γ", "distance_to_the_next_conduction_band_of_its_spin_eV": 0.28, "distance_to_the_conduction_bottom_of_the_other_spin_eV": 0.51, "hole_mass_mₑ": 3.4, "hole_masses_by_direction_mₑ": {"at 34° from the normal to the ac plane": 1.7, "at 7° from c": 3.7, "at 37° from a": "over 50"}, "hole_density_of_states_mass_mₑ": 3.9, "effective_density_of_valence_states_at_300_K_per_cm3": 1.9e+20, "valence_top_at": "zone-boundary point k = (−0.5, 0.5, 0.5)", "distance_to_the_next_valence_band_of_its_spin_eV": 0.13, "distance_to_the_valence_top_of_the_other_spin_eV": 1.54}, "ground_state": {"method": "r²SCAN+U", "program": "dft", "energy_above_hull_meV_per_atom": 17, "magnetic_order": "ferromagnetic", "kind_of_order_is_decided_in_this_method": false}, "notes_on_the_results": {"notes": ["Holes, whose edge lies at the zone-boundary point k = (−0.5, 0.5, 0.5): 1.70 mₑ at 34° from the normal to the ac plane, 3.66 at 7° from c and 56 at 37° from a, with a harmonic mean of 3.41. Their density-of-states mass, that of one band with both spins which would hold as many carriers as all their valleys do, is 3.88 mₑ. At the edge's own wavevector, the next band of its spin lies 0.26 eV lower. Among the states within 0.1 eV of the edge, that vertical distance falls to about 0.13 eV. The other spin's edge lies about 1.54 eV lower.", "The gap of these bands, 1.14 eV, is well under HSE06's, 2.58, but HSE06 can overstate the gaps of such compounds, so either may be the nearer.", "The remaining notes are on the crystal's structure and ground state.", "Learned potentials relaxed some other structures of this formula and put them higher, and DFT didn't calculate them, so one may still be lower.", "The magnetic order is undecided, since the lowest states are too close to rank with confidence.", "The gap depends on the order: in r²SCAN+U and on the same k-points, another state, with opposed spins and no net moment, has a gap that is 0.22 eV wider."], "on_the_method": {"known_error": "We have no test on magnets or on bands as narrow as its holes', whose masses depend strongly on the functional and the U, and whose real carriers often hop as small polarons."}}, "run_times": {"this_property": ["r²SCAN+U single point with band energies, 4 runs (15 atoms, 320 k-points, spin-polarised): from 33 s (bands at 170 k-points) to 37 s (bands at 320 k-points) on 16 vCPUs (AMD EPYC), summing to 2.4 min.", "BoltzTraP2, band interpolation and Boltzmann transport (15 atoms, 5 bands, 429 irreducible k-points): 4 s on 4 vCPUs (Intel Xeon).", "Together these used 38 vCPU-minutes."]}}